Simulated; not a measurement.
{"series": "Selective deposition: Ru(EtCp)(dmpd) [(2,4-dimethylpentadienyl)(ethylcyclopentadienyl)ruthenium], with no inhibitor, on two surfaces. The first is each member in turn, and the second is amorphous SiO₂ with 4.1 OH per nm²", "what_changes": "the first surface", "about": "These values are gathered from the members' own records, and the series may have further members that aren't given here. A pair of members is compared in the methods that have both. The methods disagree on it if two put it in opposite orders, each by more than any stated margin, and it's otherwise too close to tell if one is within that margin. Signs are counted likewise. A percentage is null where the mean size is within the margin. Agreement between methods doesn't show that they're right.", "quantities": [{"quantity": "log₁₀ of the precursor's uptake on the first surface over that on the second, at 250 °C", "methods_and_checks": ["Plane-wave PAW DFT, on periodic slabs. Learned potentials quenched any glass and proposed the poses and paths, and r²SCAN+rVV10 refined the lowest, so it gives the structures, bond lengths and charges. The other functionals' energies are single points on those structures, with hybrids only where the slab has a gap. A lower pose or path may exist, and only a few sorts of first reaction were searched. Rates are by transition-state theory, with the precursor at 10 Pa, and some vibrations only estimated. They can't exceed the collisions, so methods that reach that limit agree whatever their barriers. The precursor's uptake is how often an empty site gains it for at least a second. Where the bound molecule stays that long, every collision is assumed to count, less any that a calculated saddle before that state turns back. Otherwise it's the collisions times the chance of its likeliest reaction that leaves its central atom there. It has a range where a product can fall back or carry that atom off, or where the whole molecule, if it ignored its neighbours, would fill most sites but leaves within a second, as the further step that uses that state up takes a second or no time. Where r²SCAN+rVV10 has a by-product leave within that second, its calculated exit is the further step, and gives no range. A method that gives a member such a range has no value for it, so the tallies leave it out, and can overstate the agreement. An H that splits off on a metal is assumed not to return. rev-vdW-DF2 and optB88-vdW are close kin, so their agreement shows little. A star marks what is bound to the surface, and ·H a molecule or ligand that has taken up a hydrogen. This method's transition states missed our check against measurements: r²SCAN+rVV10 put 18 of 19, mostly of small molecules on silicon and metals, lower against the gas than experiments do, and was off by 0.38 eV on average (76% of their mean size, or 3.7 decades in a rate at 250 °C), and rev-vdW-DF2 by 0.30 eV (59%). A second check judged r²SCAN+rVV10's mean errors by pass marks that we fixed beforehand. Its measurements are mostly of small molecules, and its desorptions mostly of weakly bound ones, near 200 K. The 55 free-energy barriers to desorption from metals were 22% off, mostly too high, which passes, but is no better than guessing one value for all (rev-vdW-DF2 was 30% off, mostly too low, and misses). Without Au and Ag r²SCAN+rVV10's error is 32%, which would miss. The 31 on bare oxides and graphite were 18% off, which passes (rev-vdW-DF2 was 29% off, and misses). The 20 prefactors of desorption were 1.5 decades off, mostly too high, which only just passes, but is no better than guessing one value for all. The 16 free-energy barriers to a first reaction on metals were 26% off, mostly too low, which misses (rev-vdW-DF2 was 26% off, mostly too low, and misses). The 14 free-energy barriers to a layer's decomposition on metals were 51% off, mostly too high, which misses, and is no better than guessing one value for all (rev-vdW-DF2 was 50% off, and misses). The worst was four times too high, in a perfect layer that left its fragments no free site, and 3 more layers gave no value. The 10 chances that a precursor reacts at a collision were 4.2 decades off, too high in 8, which misses, and is no better than guessing one value for all (rev-vdW-DF2 was 4.0 decades off, too high in 8, and misses). About half of those references are our estimates from the dose that saturates a face, whereas the calculation is for its best site. The 12 chances that H₂ or CH₄ reacts at a collision with a metal were 1.6 decades off, too high in 12, which passes (rev-vdW-DF2 was 1.0 decades off, too high in 10, and passes). The 43 full layers' densities were 27% off, which misses. On metals the outcome was right for 42 of 43 molecules that react on heating, and 18 of 27 that leave whole, which misses. Another 5 of its slowest cases hadn't ended. No rate was checked for a precursor of Mo, Ru or Hf, on a native oxide, or for any precursor on a layer. Such calculations failed our test of whether they predict a measured selectivity. A kinetic rule, which we fixed beforehand, turned their energies into a call of growth on one surface, on the other, or with no selectivity. It was right for 22 of 50 published cases (44%), where always saying “no selectivity” is right for 25. Of the 25 selective cases it got 6 and had 3 backwards, and it called 9 of the other 25 selective. Where all the functionals agreed it was right for 19 of 38. On 24 further cases it got 11, as does that same guess. This tests the slabs, the energies and that rule together, and says nothing of any one energy's accuracy. The simpler comparisons of rates that are given here weren't tested themselves, and neither they nor the methods' agreement should be read as a forecast of whether or where a film grows. Each surface is one small, ideal patch, which is taken to stay as it is. A rate is that of the most reactive site that was found, however scarce, so a face with few such sites can seem as reactive as one with many. Steps, grain boundaries, dirt, later reactions, the precursor's decomposition in the gas and the growth of nuclei are left out, so a ratio of first steps' rates isn't a film's selectivity."], "members": [{"member": "Cu₂O(100) with 5.6 bridging OH per nm² (a model of copper's native oxide)", "note": "By r²SCAN+rVV10, on oxidised Cu the precursor is taken up by reacting (O–H* + Ru(EtCp)(dmpd) → O–Ru(EtCp)* + Hdmpd), at about 10^-2 s⁻¹. On oxidised Cu that reaction may have an easier way than the one that is given, so the rate may be too low. On SiO₂ the precursor is taken up by reacting (O–H* + Ru(EtCp)(dmpd) → O–Ru(EtCp)* + Hdmpd), at very roughly 10^-3 s⁻¹. On SiO₂ the top is approximate, so the rate is rough. Its calculated uptake is within tenfold on the two by r²SCAN+rVV10, but at least tenfold faster on SiO₂ by rev-vdW-DF2, optB88-vdW and HSE06-D3(BJ). Its binding on oxidised Cu has these doubts. The bound molecule comes within 2.9 Å of its periodic image, so its energy includes that contact. Its reaction on oxidised Cu has these doubts. Its saddle is very loose, or another motion's. Its reaction on SiO₂ has these doubts. Its top is the highest structure on the lowest way through all that DFT's search calculated, and may be no true saddle.", "r²SCAN+rVV10": 0.7, "rev-vdW-DF2": -1.6, "optB88-vdW": -2.4, "HSE06-D3(BJ)": -1.8}, {"member": "Si(100)-(2×1), with one H on each dimer atom", "note": "By r²SCAN+rVV10, on H-terminated Si the precursor is taken up by reacting (Si–H* + Ru(EtCp)(dmpd) → Si–Ru(EtCp)* + Hdmpd), at very roughly 10^-10 s⁻¹. On H-terminated Si the top is approximate, so the rate is rough. On SiO₂ the precursor is taken up by reacting (O–H* + Ru(EtCp)(dmpd) → O–Ru(EtCp)* + Hdmpd), at very roughly 10^-3 s⁻¹. On SiO₂ the top is approximate, so the rate is rough. Its calculated uptake is at least tenfold faster on SiO₂ by all 4 methods. Its binding on H-terminated Si has these doubts. The bound molecule comes within 2.6 Å of its periodic image, so its energy includes that contact. Its reaction on H-terminated Si has these doubts. Its top is a saddle that a separate search of ours found, and wasn't converged again here. On its path the molecule comes near its periodic image, so the values include that contact. Its reaction on SiO₂ has these doubts. Its top is the highest structure on the lowest way through all that DFT's search calculated, and may be no true saddle. Our H-terminated Si(100) is taken to keep all its H, but a dimer's loss of H₂ costs only 2.2 eV on average in r²SCAN+rVV10. So a hot face has some bare dimers, whose reactions are left out, and can outweigh those that are given.", "r²SCAN+rVV10": -6.9, "rev-vdW-DF2": -5.6, "optB88-vdW": -7.4, "HSE06-D3(BJ)": -6.3}, {"member": "amorphous Si₃N₄ with 4.3 NH₂ and 4.3 NH per nm²", "note": "By r²SCAN+rVV10, on Si₃N₄ the precursor is taken up by reacting (N–H* + Ru(EtCp)(dmpd) → N–Ru(EtCp)* + Hdmpd), at about 10^-5 s⁻¹. On Si₃N₄ part of that reaction's way has no calculated top, so the rate may be too high. On Si₃N₄ that reaction may have an easier way than the one that is given, so the rate may be too low. On SiO₂ the precursor is taken up by reacting (O–H* + Ru(EtCp)(dmpd) → O–Ru(EtCp)* + Hdmpd), at very roughly 10^-3 s⁻¹. On SiO₂ the top is approximate, so the rate is rough. Its calculated uptake is at least tenfold faster on SiO₂ by all 5 methods. Its reaction on Si₃N₄ has these doubts. Its saddle is very loose, or another motion's. Its rate, and any one energy for its whole equation, let the by-product leave as the product takes its settled form, which has more bonds to the face. No barrier to that was searched for, so the rate is an upper limit. On its path the molecule comes near its periodic image, so the values include that contact. Its reaction on SiO₂ has these doubts. Its top is the highest structure on the lowest way through all that DFT's search calculated, and may be no true saddle.", "r²SCAN+rVV10": -1.9, "rev-vdW-DF2": -1.4, "optB88-vdW": -2.2, "HSE06-D3(BJ)": -1.6, "ωB97M-V": -5.0}, {"member": "amorphous WO₃ with 4.1 OH per nm² (a model of tungsten's native oxide)", "note": "By r²SCAN+rVV10, on oxidised W the precursor is taken up by reacting (O–H* + Ru(EtCp)(dmpd) → O–Ru(EtCp)* + Hdmpd), at about 10^3 s⁻¹. On SiO₂ the precursor is taken up by reacting (O–H* + Ru(EtCp)(dmpd) → O–Ru(EtCp)* + Hdmpd), at very roughly 10^-3 s⁻¹. On SiO₂ the top is approximate, so the rate is rough. Its calculated uptake is at least tenfold faster on oxidised W by all 4 methods. Its binding on oxidised W has these doubts. D3's coefficients for W switch near these structures, by a step of about 0.13 eV for each such atom, so HSE06-D3(BJ)'s values are less sure. Its reaction on oxidised W has these doubts. Another proposed path, which might be lower, came to nothing in DFT. Its saddle is very loose, or another motion's. Its reaction on SiO₂ has these doubts. Its top is the highest structure on the lowest way through all that DFT's search calculated, and may be no true saddle.", "r²SCAN+rVV10": 6.3, "rev-vdW-DF2": 6.7, "optB88-vdW": 4.3, "HSE06-D3(BJ)": 6.2}, {"member": "bare Co(0001)", "note": "By r²SCAN+rVV10, on Co(0001) the precursor is taken up by reacting (Ru(EtCp)(dmpd) → C₁₄H₁₉Ru* + H*, by C–H scission), at about 10^4 s⁻¹. On SiO₂ the precursor is taken up by reacting (O–H* + Ru(EtCp)(dmpd) → O–Ru(EtCp)* + Hdmpd), at very roughly 10^-3 s⁻¹. On SiO₂ the top is approximate, so the rate is rough. Its calculated uptake is at least tenfold faster on Co(0001) by all 3 methods. Its binding on Co(0001) has these doubts. The lowest pose, at -2.00 eV in r²SCAN+rVV10, has one of the molecule's own bonds open. It isn't taken as the bound molecule, as a reaction's path opens such a bond on its way. That can be easy, and a molecule that settles in that pose is held more firmly, and may face higher barriers, than is given. No result was reached for scission of its Ru–EtCp bond, which might be fast. Its reaction on Co(0001) has these doubts. Its saddle is very loose, or another motion's. On its path the molecule comes near its periodic image, so the values include that contact. Its reaction energy is that of a lower form of the product, to which no way was calculated. Its reaction on SiO₂ has these doubts. Its top is the highest structure on the lowest way through all that DFT's search calculated, and may be no true saddle.", "r²SCAN+rVV10": 7.1, "rev-vdW-DF2": 7.2, "optB88-vdW": 4.3}, {"member": "bare Pt(111)", "note": "By r²SCAN+rVV10, on Pt(111) the precursor binds by 3.2 eV and stays, and is assumed to be taken up at every collision, which is an upper limit, as any barrier on its way in is left out. On Pt(111) its bound state already has a bond far longer than in the gas, and so is partly reacted. On SiO₂ the precursor is taken up by reacting (O–H* + Ru(EtCp)(dmpd) → O–Ru(EtCp)* + Hdmpd), at very roughly 10^-3 s⁻¹. On SiO₂ the top is approximate, so the rate is rough. Its calculated uptake is at least tenfold faster on Pt(111) by all 3 methods. Its binding on Pt(111) has these doubts. The bound molecule has a bond far longer than in the gas (Ru–C, by 93%), so it's only loosely called whole. Its binding, and the barriers that count from it, are those of a molecule that has already opened or partly come apart. The program warned of the electronic state or energy of the bound molecule (unconfirmed nonmagnetic state). Its reaction on SiO₂ has these doubts. Its top is the highest structure on the lowest way through all that DFT's search calculated, and may be no true saddle.", "r²SCAN+rVV10": 7.1, "rev-vdW-DF2": 8.1, "optB88-vdW": 4.3}, {"member": "bare Ru(0001)", "note": "By r²SCAN+rVV10, on Ru(0001) the precursor binds by 3.2 eV and stays, and is assumed to be taken up at every collision, which is an upper limit, as any barrier on its way in is left out. On Ru(0001) its bound state already has a bond far longer than in the gas, and so is partly reacted. On SiO₂ the precursor is taken up by reacting (O–H* + Ru(EtCp)(dmpd) → O–Ru(EtCp)* + Hdmpd), at very roughly 10^-3 s⁻¹. On SiO₂ the top is approximate, so the rate is rough. Its calculated uptake is at least tenfold faster on Ru(0001) by all 3 methods. Its binding on Ru(0001) has these doubts. The bound molecule comes within 2.5 Å of its periodic image, so its energy includes that contact. The bound molecule has a bond far longer than in the gas (Ru–C, by 100%), so it's only loosely called whole. Its binding, and the barriers that count from it, are those of a molecule that has already opened or partly come apart. Its reaction on SiO₂ has these doubts. Its top is the highest structure on the lowest way through all that DFT's search calculated, and may be no true saddle.", "r²SCAN+rVV10": 7.1, "rev-vdW-DF2": 8.1, "optB88-vdW": 4.3}, {"member": "bare TiN(100)", "note": "By r²SCAN+rVV10, on TiN(100) the precursor is taken up by reacting (Ru(EtCp)(dmpd) → Ru(EtCp)* + dmpd*), at about 10^-3 s⁻¹, or at about 10^0 s⁻¹ if the product of another path (Ru(EtCp)(dmpd) → C₁₄H₁₉Ru* + H*, by C–H scission, with the H going to the face's N), which can fall back, is used up at once. On TiN(100) part of that reaction's way has no calculated top, so the rate may be too high. On SiO₂ the precursor is taken up by reacting (O–H* + Ru(EtCp)(dmpd) → O–Ru(EtCp)* + Hdmpd), at very roughly 10^-3 s⁻¹. On SiO₂ the top is approximate, so the rate is rough. Its calculated uptake is left undecided between the two by r²SCAN+rVV10 and rev-vdW-DF2, but at least tenfold faster on SiO₂ by optB88-vdW. Its reaction on TiN(100) has these doubts. One of its bonds parts where no saddle was located, so its saddle is that of another stage. On its path the molecule comes near its periodic image, so the values include that contact. Its reaction energy is that of a lower form of the product, to which no way was calculated. Its reaction on SiO₂ has these doubts. Its top is the highest structure on the lowest way through all that DFT's search calculated, and may be no true saddle.", "optB88-vdW": -1.4}, {"member": "bare cubic TaN(100), distorted", "note": "By r²SCAN+rVV10, on TaN(100) the precursor binds by 3.4 eV and stays, and is assumed to be taken up at every collision, which is an upper limit, as any barrier on its way in is left out. On TaN(100) its bound state already has a bond far longer than in the gas, and so is partly reacted. On SiO₂ the precursor is taken up by reacting (O–H* + Ru(EtCp)(dmpd) → O–Ru(EtCp)* + Hdmpd), at very roughly 10^-3 s⁻¹. On SiO₂ the top is approximate, so the rate is rough. Its calculated uptake is at least tenfold faster on TaN(100) by all 3 methods. Its binding on TaN(100) has these doubts. The bound molecule comes within 2.1 Å of its periodic image, so its energy includes that contact. The bound molecule has a bond far longer than in the gas (Ru–C, by 146%), so it's only loosely called whole. Its binding, and the barriers that count from it, are those of a molecule that has already opened or partly come apart. The single point of the bound molecule, whose energy is the one used, lies 0.07 eV below the run that made its structure, so the two are probably in different electronic states. Its reaction on SiO₂ has these doubts. Its top is the highest structure on the lowest way through all that DFT's search calculated, and may be no true saddle. Our TaN(100) has only three planes, which may be too few. ", "r²SCAN+rVV10": 7.1, "rev-vdW-DF2": 8.1, "optB88-vdW": 4.3}]}, {"quantity": "the precursor's binding energy on the first clean surface less that on the second, in eV, which is negative where the first binds it more strongly"}]}